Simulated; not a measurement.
{"formula": "Y3Ni2RhIn3", "space_group": "P-62m", "property": "orbital make-up of the electronic states", "method": {"name": "r²SCAN, with Löwdin's projections of the states", "program": "our DFT code", "known_error": "In our tests on 61 crystals, our DFT code and VASP agreed within 0.05 eV on a centre and 1 point on a share nine times in ten, but another choice of orbitals often changes a share by 10 to 60% of itself, and typically moves a centre by 0.1 eV, or by 0.3 for an early metal's d and 0.7 for a metal's p."}, "notes": ["Our DFT code projects the states on free atoms' orbitals, made orthogonal by Löwdin's method, and our own script averages over energy, so counts and shares are approximate.", "A shell's centre is the mean energy of the middle 80% of its filled states, over all its element's atoms, and its marks are the means around their 10% and 90% points. Its count includes its share of the bonds, so a formally empty shell has one too.", "Energies are from the Fermi level, and states are counted down to −12 eV, or −17 for Y 4d, In 5s and In 5p. A shell may have gaps between its marks, so its centre is a mean and needn't be a level. Weight in a distant band can pull a mark far out, and the centre too.", "Densities of states are of both spins, and are converged to about 5%, except beside narrow peaks and in dips. Those at the Fermi level are averaged over about 0.1 eV, so beside a steep edge they take in its tail.", "The rest of the states lies in shells that aren't named, such as most elements' outer s, or in no orbital, as between the atoms. Most metals' empty p shells aren't projected on, so their neighbours' counts and shares take in part of that weight.", "The d shell of Y is wide enough to take in part of the neighbours' states, so its weight in the filled states and at the Fermi level can be too high.", "These states are calculated without spin–orbit coupling, which would split In 5p."], "structure": {"cell": {"a": 7.442, "c": 3.853}, "sites": [["Y", "3f", 0.4066, 0, 0], ["Ni", "2d", "1/3", "2/3", 0.5], ["Rh", "1a", 0, 0, 0], ["In", "3g", 0.7378, 0, 0.5]], "relaxed_in": "r²SCAN", "starting_structure": "a calculated one from the Open Quantum Materials Database"}, "values": {"filled_shells": {"Y 4d": {"electrons_per_atom": 2.1, "centre_eV": -2.08, "lower_mark_eV": -5.3, "upper_mark_eV": -0.2}, "Ni 3d": {"electrons_per_atom": 8.9, "centre_eV": -1.62, "lower_mark_eV": -2.2, "upper_mark_eV": -1.0}, "Rh 4d": {"electrons_per_atom": 8.5, "centre_eV": -2.22, "lower_mark_eV": -3.6, "upper_mark_eV": -1.1}, "In 5s": {"electrons_per_atom": 1.1, "centre_eV": -5.97, "lower_mark_eV": -7.6, "upper_mark_eV": -2.4}, "In 5p": {"electrons_per_atom": 2.3, "centre_eV": -2.43, "lower_mark_eV": -5.2, "upper_mark_eV": -0.3}}, "states_at_the_fermi_level_per_eV_per_atom": 0.94, "mean_states_per_eV_per_atom_in_ranges_from_the_fermi_level": {"−1.5 to 0 eV": 0.91, "−0.3 to 0 eV": 0.8, "0 to 0.3 eV": 0.77, "0 to 1.5 eV": 0.5}, "shares_at_the_fermi_level_percent": {"Y 4d": 40, "In 5p": 30, "Ni 3d": 12, "Rh 4d": 7, "In 5s": 1, "the rest": 10}, "states_at_the_fermi_level_per_eV_per_atom_of_its_element": {"Y 4d": 1.13, "Ni 3d": 0.51, "Rh 4d": 0.62, "In 5s": 0.028, "In 5p": 0.83}}, "ground_state": {"method": "r²SCAN", "program": "our DFT code", "energy_above_hull_meV_per_atom": 36, "magnetic_order": "none"}, "notes_on_the_results": {"notes": ["Within 1.5 eV of the Fermi level the density of states, per eV and atom and averaged over about 0.1 eV, is highest (2.96) at the lower end of that range. Within 1.5 eV of the Fermi level it is lowest (0.33) at +1.00 eV."]}, "run_times": {"this_property": ["Our DFT code, r²SCAN single point with density of states (9 atoms, 324 k-points, 1,700-point k-mesh for the density of states): 23 s on 16 vCPUs (AMD EPYC)."]}}